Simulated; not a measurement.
{"formula": "Ag5In4", "space_group": "P-1", "property": "electric field gradients and quadrupole couplings", "method": {"name": "r²SCAN", "program": "dft", "known_error": "In our tests on 74 crystals, 83 quadrupole couplings of various elements lay typically 10% from the measured ones, and within 25% four times in five, though small ones can be far off."}, "notes": ["The gradients are for atoms at rest. Vzz is the tensor's principal value of largest size. A coupling is the size of eQVzz/h, for the isotope's tabulated quadrupole moment Q (Stone, IAEA, INDC(NDS)-0833, 2021). A site's number counts its element's sites in the structure's order.", "Spin–orbit coupling is left out, which can move the gradients at and beside In. In our tests it moved some heavy elements' by next to nothing, and Bi's in Bi₂Se₃ by over half."], "caution": "Some of these results are doubtful; see the notes after them.", "structure": {"cell": {"a": 4.267, "b": 5.142, "c": 9.635, "alpha": 72.06, "beta": 88.01, "gamma": 64.61}, "sites": [["Ag", "1a", 0, 0, 0], ["Ag", "2i", 0.3253, 0.3372, 0.7682], ["Ag", "2i", 0.337, 0.3344, 0.4473], ["In", "2i", 0.0044, 0.9883, 0.3389], ["In", "2i", 0.3331, 0.3328, 0.1124]], "relaxed_in": "r²SCAN", "starting_structure": "a calculated one from the Alexandria database"}, "values": {"sites": {"Ag1": {"Vzz_1e21_V_per_m2": 2.42, "asymmetry": 0.73}, "Ag2": {"Vzz_1e21_V_per_m2": 1.99, "asymmetry": 0.74}, "Ag3": {"Vzz_1e21_V_per_m2": 2.18, "asymmetry": 0.98}, "In1": {"Vzz_1e21_V_per_m2": 6.26, "asymmetry": 0.8, "Vzz_axis": "at 88° to its shortest bond (to Ag)", "isotope": "115In", "quadrupole_coupling_size_MHz": 117, "highest_NQR_line_MHz": 18.4}, "In2": {"Vzz_1e21_V_per_m2": 7.14, "asymmetry": 0.82, "Vzz_axis": "at 90° to its shortest bond (to Ag)", "isotope": "115In", "quadrupole_coupling_size_MHz": 133, "highest_NQR_line_MHz": 20.9}}}, "ground_state": {"method": "r²SCAN", "program": "dft", "energy_above_hull_meV_per_atom": 57, "magnetic_order": "none"}, "notes_on_the_results": {"notes": ["By Löwdin's projections, In1's p orbital along the axis of Vzz holds 0.73 electrons, and the two across it 0.85 each on average; In2's p orbital along the axis of Vzz holds 0.73 electrons, and the two across it 0.80 each on average. These counts move charge from anions to cations, so they compare only between sites with like neighbours, and to about 0.03 electron. In our tests an imbalance of under 0.2 electron followed the gradient poorly.", "At Ag1, Ag2 and Ag3, a coarser mesh of k-points may change the gradient by up to a quarter, or by 0.04 × 10²¹ V/m² where it is small.", "Where the asymmetry is near 1, Vzz's sign and axis say little."]}, "run_times": {"this_property": ["r²SCAN single point with electric field gradients, 2 runs (9 atoms): 33 s (1,170 k-points) and 67 s (2,240 k-points) on 16 vCPUs (AMD EPYC).", "r²SCAN single point (9 atoms, 560 k-points): 27 s on 16 vCPUs (AMD EPYC).", "Together these used 34 vCPU-minutes."]}}